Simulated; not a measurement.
{"material": "amorphous AlN", "defect": "B in place of Al", "method": "These results are calculated by density functional theory, in the hybrid HSE06 unless a key names another functional. The film is modelled by 6 periodic cells, with no surface, which were chosen from 12 for a low energy and a wide gap. First the learned potential PET-MAD-S 1.6 quenched them from the melt at about 100 K/ps, with springs to keep hot anions from pairing. r²SCAN then aged each by keeping whichever of over 100 local disturbances lowered it, and r²SCAN+rVV10 relaxed it to zero stress. Plain r²SCAN then relaxed its atoms once more. Each site is a random Al atom of a cell. The film only relaxes about the defect, and isn't melted or annealed with it, so an impurity that was there during growth may be bonded otherwise. Our plane-wave PAW DFT code relaxed each charge at fixed volume and spin, first in r²SCAN (500 eV) from distorted starts and from the neighbouring charges' structures, and then in HSE06 (450 eV) from the best of those, at the k-point (¼, ¼, ¼), with Γ too for the band edges. Spin–orbit coupling and zero-point motion are left out. Charged cells have Kumagai and Oba's correction, and vertical levels that of Gake et al., both in our own code, with the film's dielectric constants from perturbation theory in r²SCAN, at Γ in one to three of its cells.", "known_error": "In our tests, mostly on vacancies, H and main-group guests in oxides and nitrides, a site's thermodynamic level in HSE06 moved by 0.05 eV in VASP at the same structures (root mean square), by 0.2 in a cell four times as large, and by 0.2 with 60% more starts, which moved a mean of six sites by 0.1. Most hardly moved, and a few by 1 eV or more. Those starts moved HSE06's vertical levels by 0.4 eV, and formation energies in both HSE06 and r²SCAN by 0.2, apart from two sites in Si₃N₄. Where we compared them, HSE06's gaps of such cells lay from about 1.5 eV under measured ones (SiO₂ and AlN) to about 1 over (Nb₂O₅), so whether a level near an edge is in a real film's gap isn't settled.", "check_against_measurements": "We found no measured level of an identified defect in an amorphous nitride. In HSE06, eleven vertical levels in amorphous oxides were 0.9 eV from measured absorption, photoemission and detrapping energies (root mean square), which misses our bar of 0.6, though an absorption also has the attraction that these leave out. The error in a change was 1.2 eV, against 2.1 for predicting none. HSE06's thermodynamic levels in two silicate glasses failed against redox potentials in melts: under 80% of pairs were in order, and changes were worse than predicting none. A melt compensates each charge and these cells don't, and the errors follow the defect's charge, by about 1 eV for each unit.", "definitions": "A level is the Fermi level at which two relaxed charges are equal in energy, whatever barrier lies between them. A vertical level keeps the atoms of its first charge, and has no attraction between electron and hole. Each method's edges are its own highest filled and lowest empty levels of the same cell with nothing added. They can be tail states, and they and the film's own traps can lie on the miscoordinated atoms that a fast quench leaves. U is the level at which a charge gains an electron less that at which it loses one. It is given only at sites where every carrier is on or beside the defect, and the spin on the B changes in both steps with no bond between anions made or broken, so its mean needn't be the difference of the mean levels. A carrier counts as spread if under about half of it lies in a sphere of 15 atoms' volume. So small a cell can't hold a shallow, hydrogen-like state. A state with no unpaired electron is spin-restricted. Each method has its own state of each charge, which is the lowest that it found, except that one with a spread carrier has to be 0.7 eV lower to count, and one with a carrier trapped elsewhere 0.5 eV. Charges that weren't tried can be lower, as the film itself can trap further carriers. A bond is any contact within 0.45 Å of the covalent radii's sum that no third atom bridges at over 80°. Formation energies have the Fermi level at the method's own valence edge, and exchange atoms with α-rhombohedral B and fcc Al. They leave out what the glass itself gained, where undoing the defect shows a gain. If the B held all the change, its formal valence would be the charge plus 3.", "charges_tried": ["+1", "0", "−1"], "sites": 6, "levels": [{"charges": "+1/0", "above_valence_edge_in_hse06_ev": {"mean": 0.61, "standard_deviation": 0.09, "sites": 6}, "below_conduction_edge_in_hse06_ev": {"mean": 2.91, "standard_deviation": 0.1, "sites": 6}, "above_valence_edge_by_site_in_hse06_ev": [0.66, 0.57, 0.5, 0.69, 0.51, 0.71], "above_valence_edge_where_all_carriers_are_on_or_beside_the_defect_in_hse06_ev": {"mean": 0.51, "sites": 1}, "above_valence_edge_in_r2scan_ev": {"mean": 0.02, "standard_deviation": 0.2, "sites": 6}, "notes_on_hse06": ["At 5 of the 6 sites a carrier lies mainly on the film's atoms beyond the defect's first neighbours at charge +1, in a trap that the film has anyway or that the defect made.", "At 1 of the 6 sites the spin changes on the atoms beside the B, and hardly on the B itself."]}, {"charges": "0/−1", "above_valence_edge_in_hse06_ev": {"mean": 3.35, "standard_deviation": 0.22, "sites": 6}, "below_conduction_edge_in_hse06_ev": {"mean": 0.17, "standard_deviation": 0.17, "sites": 6}, "above_valence_edge_by_site_in_hse06_ev": [3.41, 3.33, 3.26, 3.72, 3.03, 3.35], "above_valence_edge_in_r2scan_ev": {"mean": 2.7, "standard_deviation": 0.21, "sites": 6}, "notes_on_hse06": ["At all 6 sites a carrier lies mainly on the film's atoms beyond the defect's first neighbours at charge −1, in a trap that the film has anyway or that the defect made.", "At 1 of the 6 sites it lies above the conduction edge, so charge −1 is at best metastable."]}], "vertical_levels": [{"from_charge": "+1", "to_charge": "0", "above_valence_edge_in_hse06_ev": {"mean": 1.93, "sites": 1}, "below_conduction_edge_in_hse06_ev": {"mean": 1.46, "sites": 1}, "above_valence_edge_by_site_in_hse06_ev": [null, null, null, null, 1.93, null], "notes_on_hse06": ["At 5 of the 6 sites there is no value, as a carrier lay away from the defect, the orbital nearest the gap wasn't the defect's, the changed state wasn't found on it, or a calculation failed. The mean leaves such sites out."]}], "states_in_hse06": [{"charge": "+1", "sites_by_where_its_carriers_lie": {"some trapped elsewhere in the film": 5, "on or beside the defect": 1}, "sites_where_it_is_the_lowest_of_the_charges_tried_somewhere_in_the_gap": 6, "sites_by_unpaired_electrons": {"1": 6}, "sites_by_element_with_most_spin": {"N": 6}, "the_guests_spin_and_bonds_are_of": "the 1 of these sites with no carrier elsewhere", "spin_on_the_added_B_where_the_state_has_unpaired_electrons": {"mean": -0.01, "sites": 1}, "bonds_of_the_added_B": {"N": {"mean_number": 3.0, "mean_length_angstrom": 1.49}}, "formation_energy_in_r2scan_ev": {"mean": 1.96, "standard_deviation": 0.42, "sites": 6}}, {"charge": "0", "sites_where_it_is_the_lowest_of_the_charges_tried_somewhere_in_the_gap": 6, "sites_by_unpaired_electrons": {"0": 6}, "bonds_of_the_added_B": {"N": {"mean_number": 3.0, "mean_length_angstrom": 1.52}}, "formation_energy_in_r2scan_ev": {"mean": 1.98, "standard_deviation": 0.37, "sites": 6}}, {"charge": "−1", "sites_by_where_its_carriers_lie": {"some trapped elsewhere in the film": 6}, "sites_where_it_is_the_lowest_of_the_charges_tried_somewhere_in_the_gap": 5, "sites_by_unpaired_electrons": {"1": 6}, "sites_by_element_with_most_spin": {"Al": 6}, "spin_on_the_added_B_where_the_state_has_unpaired_electrons": {"mean": 0.0, "standard_deviation": 0.01, "sites": 6}, "bonds_of_the_added_B": {"N": {"mean_number": 3.0, "mean_length_angstrom": 1.52}}, "formation_energy_in_r2scan_ev": {"mean": 4.68, "standard_deviation": 0.37, "sites": 6}}], "film": {"cells": 6, "atoms_in_a_cell": {"Al": 54, "N": 54}, "atoms_of_all_its_cells_by_number_of_bonds_in_r2scan": {"Al": {"3": 6, "4": 301, "5": 17}, "N": {"3": 14, "4": 291, "5": 19}}, "density_in_r2scan_rvv10_g_per_cm3": 3.12, "static_dielectric_constant_in_r2scan": 9.81, "electronic_dielectric_constant_in_r2scan": 4.37, "gap_in_hse06_ev": 3.52, "gap_in_r2scan_ev": 2.77, "cells_found_to_trap_one_hole_stably_with_nothing_added_in_hse06": "6 of 6", "level_of_that_hole_above_valence_edge_in_hse06_ev": {"mean": 0.6, "standard_deviation": 0.09, "sites": 6}, "cells_found_to_trap_one_electron_stably_with_nothing_added_in_hse06": "5 of 6", "level_of_that_electron_above_valence_edge_in_hse06_ev": {"mean": 3.32, "standard_deviation": 0.23, "sites": 6}}, "run_times": ["a batch of r²SCAN relaxations in our DFT code, 69 runs (108 atoms): 9 to 406 s each on 16 vCPUs (AMD EPYC).", "a batch of r²SCAN single points in our DFT code, 6 runs (108 atoms): 7 to 10 s each on 16 vCPUs (AMD EPYC).", "a batch of HSE06 relaxations in our DFT code, 31 runs (108 atoms): 36 to 946 s each on 16 vCPUs (AMD EPYC).", "a batch of HSE06 single points in our DFT code, 7 runs (108 atoms): 16 to 50 s each on 16 vCPUs (AMD EPYC)."]}